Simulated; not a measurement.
{"title": "On SrF₂(111), one Sr atom takes 1 CF₃COO in exchange for the surface's halide", "sort": "ligand exchange", "process": "A model of a step in thermal atomic layer etching. Materials and reagents are varied systematically, so this pair needn't be a known or workable etch.", "surface": "SrF₂(111). The reacting atom is one of the top Sr atoms, chosen for its low coordination. It starts with 7 F as neighbours, of which no F is terminal.", "notation": "Each energy is that of its equation's right side less the left, so it's negative where energy is released. What isn't in square brackets is a gas.", "series": [{"series": "On fluorides and fluorinated surfaces, a metal atom takes 1 CF₃COO in exchange for the surface's halide", "what_changes": "the surface", "here": "SrF₂(111)"}, {"series": "On the (111) face of a fluorite difluoride, a metal atom takes 1 CF₃COO in exchange for the surface's halide", "what_changes": "the compound", "here": "SrF₂"}, {"series": "On SrF₂(111), one Sr atom takes 1 of an anionic ligand in exchange for the surface's halide", "what_changes": "the ligand", "here": "CF₃COO"}, {"series": "On SrF₂(111), one Sr atom takes one CF₃COO after another", "what_changes": "their number", "here": 1}], "method": {"slab": "The slab was cut from the crystal, at r²SCAN+rVV10's lattice, as a stoichiometric and nonpolar one whose ending the learned potential PET-MAD chose. Both its sides were relaxed in r²SCAN+rVV10 before its lowest atoms were held. For this record DFT relaxed all but the 18 held atoms of the slab's 81 (Sr₂₇F₅₄), in a periodic cell of 12.23 by 12.23 Å at 60° (1.29 nm²) that is 27.5 Å high.", "dft": "Plane-wave PAW DFT in our DFT code, with a cutoff of 570 eV (around which the plane waves fade out), the Γ point alone, Gaussian smearing of 0.02 eV and a dipole correction. Each gas is one molecule in a box, at the same cutoff. Structures were converged on r²SCAN+rVV10's own forces, to 0.03 eV/Å unless a doubt says otherwise, by our optimiser, in which a learned potential only chooses the next point. Each energy is then a single point with a search for lower electronic states, magnetic ones included. The values in HSE06-D3(BJ), rev-vdW-DF2, RPBE and ωB97M-V are such single points on r²SCAN+rVV10's structures, and not those methods' own minima or saddles. RPBE has no dispersion term, so can put a state that dispersion binds, as it does a large adsorbed molecule, far too high.", "search": "Each changed surface was searched with the potential PET-MAD-S 1.6, learned from r²SCAN without spin, with D3(BJ) added, in 144 to 480 relaxations from random starts, short hot dynamics, ligands placed anew and hops of anions. Only forms in which every ligand is whole and bonded to the reacting atom, and no other metal atom has moved by over 1.6 Å, were counted. Those counts include a deeper search, from new starts and with more moves of anions, for the surface without its Sr atom and 2 F. The vacancy was also searched without the limit on moves, which gained 0.1 eV at most. Molecules' shapes and spins were searched with the learned potential OrbMol-v2. DFT relaxed the lowest one or few of each, and its own lowest is given. A lower form may exist.", "crystal": "The bulk crystal is SrF₂ in the space group Fm-3m, relaxed in r²SCAN+rVV10, with a 6×6×6 mesh of k-points."}, "known_errors": ["This sort missed our check against the temperatures at which chlorosilanes and TiCl₄ begin to etch fluoride powders, which tests only an order. Over 17 cases, the energy of an atom's whole removal from one flat face in r²SCAN+rVV10 put 28 of 38 like pairs (74%) in the measured order, where the mark was 75% and chance gives 50%. Those cases rest on seven slabs, and no other ligand or sort of surface was tested.", "A search with twice the effort and another seed led DFT to a form of one of the changed surfaces over 0.1 eV lower in 11 of 46 repeated cases (by up to 1.33 eV). Those repeats were made without any deeper search. On halides, slabs with 1.5 to 2.1 times the atoms changed 12 cases' energies by 0.076 eV on average (2.1% of their mean size), and by at most 0.22. VASP, on the same structures and where it found the same total moments, changed 26 cases' energies by 0.035 eV on average (1.3% of their mean size), and by at most 0.18. A finer k-mesh changed 24 cases' energies by 0.007 eV on average (0.2% of their mean size), and by at most 0.08.", "With two or more ligands on the atom, one search alone can miss a far lower form. ", "Molecules and crystals passed our check of the changes between like cases, against measured or tabulated enthalpies, which include the vibrations that these energies lack. r²SCAN+rVV10's mean errors, with their shares of the enthalpies' mean size, were 0.17 eV (5%) for 19 sublimations of halides, 0.10 eV (9%) for 13 gaseous dimers and adducts, 0.31 eV (33%) for 9 gas reactions that each exchange two to four F for Cl (half of it from InF₃ alone) and 0.33 eV (35%) for 4 reactions that form gaseous acetylacetonates. In the first two groups its values mostly lie above the enthalpies. On r²SCAN+rVV10's structures the four shares were 4, 8, 50 and 52% in HSE06-D3(BJ); 11, 10, 39 and 46% in rev-vdW-DF2; 43, 42, 41 and 53% in RPBE; 4, 5, 35 and 24% in ωB97M-V.", "Energies are electronic ones, extrapolated to no smearing, with no zero-point, thermal or entropy terms and no spin–orbit coupling. They hold for this slab and coverage, and the slab's size wasn't varied for this case.", "These are differences between minima. No barrier was calculated, nor any decomposition of the ligands, and each gas is the one written molecule, though some would condense or form larger ones."], "values": [{"quantity": "energy to take up the last ligand from its acid", "definition": "[the starting surface] + CF₃COOH → [the surface with 1 CF₃COO on its Sr atom and 1 F fewer] + HF", "eV": {"r²SCAN+rVV10": -0.14, "HSE06-D3(BJ)": -0.19, "rev-vdW-DF2": -0.06, "RPBE": 0.33, "ωB97M-V": -0.15}, "agreement": "The 4 methods with dispersion agree on the sign, and span 0.13 eV, or 93% of r²SCAN+rVV10's value. RPBE, without dispersion, has the opposite sign to r²SCAN+rVV10."}, {"quantity": "energy for the atom to leave with its ligands", "definition": "[the surface with 1 CF₃COO on its Sr atom and 1 F fewer] → [the surface without its Sr atom and 2 F] + SrF(CF₃COO)", "eV": {"r²SCAN+rVV10": 6.34, "HSE06-D3(BJ)": 6.24, "rev-vdW-DF2": 5.75, "RPBE": 4.27, "ωB97M-V": 6.41}, "agreement": "The 4 methods with dispersion agree on the sign, and span 0.66 eV, or 10% of r²SCAN+rVV10's value. RPBE, without dispersion, has the same sign as r²SCAN+rVV10."}, {"quantity": "energy for the atom to leave as its plain halide", "definition": "[the starting surface] → [the surface without its Sr atom and 2 F] + SrF₂", "eV": {"r²SCAN+rVV10": 6.8, "HSE06-D3(BJ)": 6.65, "rev-vdW-DF2": 6.22, "RPBE": 5.05, "ωB97M-V": 6.88}, "agreement": "The 4 methods with dispersion agree on the sign, and span 0.66 eV, or 10% of r²SCAN+rVV10's value. RPBE, without dispersion, has the same sign as r²SCAN+rVV10."}, {"quantity": "energy of the whole removal from this site", "definition": "[the starting surface] + CF₃COOH → [the surface without its Sr atom and 2 F] + SrF(CF₃COO) + HF", "eV": {"r²SCAN+rVV10": 6.2, "HSE06-D3(BJ)": 6.05, "rev-vdW-DF2": 5.7, "RPBE": 4.6, "ωB97M-V": 6.26}, "agreement": "The 4 methods with dispersion agree on the sign, and span 0.56 eV, or 9% of r²SCAN+rVV10's value. RPBE, without dispersion, has the same sign as r²SCAN+rVV10."}, {"quantity": "energy of the whole removal from the bulk crystal", "definition": "[one Sr atom's share of the bulk crystal] + CF₃COOH → SrF(CF₃COO) + HF", "eV": {"r²SCAN+rVV10": 4.04, "HSE06-D3(BJ)": 3.98, "rev-vdW-DF2": 3.68, "RPBE": 2.84, "ωB97M-V": 4.02}, "agreement": "The 4 methods with dispersion agree on the sign, and span 0.36 eV, or 9% of r²SCAN+rVV10's value. RPBE, without dispersion, has the same sign as r²SCAN+rVV10."}], "states": {"about": "All of these are r²SCAN+rVV10's, unless a key names another method. An atom's number is its place in the cell, and a bonded neighbour is any atom within about 1.3 times the sum of the covalent radii. A slab's gap and edges are those of the whole thin slab at its k-points, surface states and underside included, so they aren't the material's own. Where a molecule has no bound empty level, its LUMO is a state of its box. The dipole is the whole cell's, and is positive where its positive end is on top. Numbers differ from state to state. Positions are those of the reacting atom, its ligands and their bonded neighbours, or of the atoms around a vacancy, with the vacuum along +z.", "each": [{"state": "the starting surface", "formula": "Sr₂₇F₅₄", "bonded_neighbours_Å": {"Sr21": "F45 2.47, F70 2.49, F71 2.49, F65 2.49, F43 2.50, F63 2.50, F44 2.50"}, "bonds_that_tie_it_to_the_surface_Å": {"Sr21": [2.47, 2.49, 2.49, 2.49, 2.5, 2.5, 2.5]}, "bader_charges_e": {"Sr21": 1.72}, "gap_eV": {"r²SCAN+rVV10": 7.2, "HSE06-D3(BJ)": 8.32}, "band_edges_from_the_vacuum_eV": {"r²SCAN+rVV10": {"highest_filled": -8.15, "lowest_empty": -0.95}, "HSE06-D3(BJ)": {"highest_filled": -9.22, "lowest_empty": -0.9}}, "dipole_e_Å": 0.0, "positions_Å": "Sr21 10.19 3.53 13.45; F43 10.19 1.17 12.61; F44 12.23 4.70 12.61; F45 10.19 3.53 10.98; F63 8.15 4.70 12.61; F65 12.23 2.35 14.26; F70 10.19 5.88 14.25; F71 8.15 2.35 14.26"}, {"state": "the surface with 1 CF₃COO on its Sr atom and 1 F fewer", "formula": "Sr₂₇C₂O₂F₅₆", "other_starts_relaxed_by_dft_lie_higher_by_eV": [0.0, 0.0, 0.0], "bonded_neighbours_Å": {"Sr21": "F43 2.45, F64 2.45, F69 2.46, F44 2.46, F62 2.49, F70 2.49, O87 2.61"}, "bonds_that_tie_it_to_the_surface_Å": {"Sr21": [2.45, 2.45, 2.46, 2.46, 2.49, 2.49]}, "ligands'_bonds_to_metal_atoms_Å": ["CF₃COO: O81–Sr19 2.64, C82–Sr19 3.05, F86–Sr24 2.87, O87–Sr19 2.86, O87–Sr21 2.61, O87–Sr24 2.65"], "rise_from_its_starting_place_Å": -0.02, "bader_charges_e": {"Sr21": 1.72, "O81": -1.23, "O87": -1.32, "sum over the ligands": -0.88}, "gap_eV": {"r²SCAN+rVV10": 5.77, "HSE06-D3(BJ)": 7.23}, "band_edges_from_the_vacuum_eV": {"r²SCAN+rVV10": {"highest_filled": -7.64, "lowest_empty": -1.87}, "HSE06-D3(BJ)": {"highest_filled": -8.61, "lowest_empty": -1.38}}, "dipole_e_Å": -0.35, "positions_Å": "Sr19 6.02 3.59 13.50; Sr21 10.25 3.55 13.43; Sr24 8.17 -0.10 13.45; F43 12.23 4.71 12.59; F44 10.20 3.53 10.97; F62 8.15 4.64 12.65; F64 12.23 2.35 14.23; F69 10.20 5.88 14.24; F70 10.14 1.20 12.62; O81 6.71 3.05 15.99; C82 7.68 2.36 15.73; C83 8.25 1.40 16.81; F84 9.53 1.69 17.08; F85 7.57 1.40 17.94; F86 8.23 0.13 16.31; O87 8.30 2.28 14.62"}, {"state": "CF₃COOH", "formula": "C₂HO₂F₃", "bonded_neighbours_Å": {"H1": "O2 0.97"}, "bader_charges_e": {"H1": 0.61, "O8": -1.18}}, {"state": "HF", "formula": "HF", "bonded_neighbours_Å": {"H1": "F2 0.92"}, "bader_charges_e": {"H1": 0.72, "F2": -0.72}}, {"state": "the surface without its Sr atom and 2 F", "formula": "Sr₂₆F₅₂", "other_starts_relaxed_by_dft_lie_higher_by_eV": [0.28, 0.48], "bonded_neighbours_Å": {"F62": "Sr20 2.35, Sr19 2.44, Sr18 2.46", "F42": "Sr26 2.36, Sr23 2.44, Sr8 2.46", "F43": "Sr21 2.41, Sr24 2.41, Sr9 2.51", "F44": "Sr9 2.38, Sr18 2.38, Sr8 2.38", "F68": "Sr19 2.34, Sr23 2.34", "Sr20": "F62 2.35, F50 2.39, F51 2.41, F69 2.43, F52 2.46, F65 2.49", "Sr26": "F42 2.36, F50 2.38, F53 2.41, F63 2.43, F56 2.46, F65 2.48", "Sr24": "F58 2.36, F61 2.40, F43 2.41, F67 2.44, F56 2.46, F64 2.47"}, "gap_eV": {"r²SCAN+rVV10": 5.98, "HSE06-D3(BJ)": 7.01}, "dipole_e_Å": 0.24, "positions_Å": "Sr20 8.00 7.05 13.36; Sr24 8.29 14.25 13.37; Sr26 6.03 10.44 13.36; F42 4.12 11.61 12.62; F43 6.28 15.40 12.67; F44 10.20 3.54 10.73; F62 8.04 4.81 12.62; F68 7.66 2.07 14.63"}, {"state": "SrF(CF₃COO)", "formula": "SrC₂O₂F₄", "bonded_neighbours_Å": {"Sr1": "F2 2.09, O3 2.46, O9 2.46, C4 2.76"}, "bader_charges_e": {"Sr1": 1.69, "F2": -0.83, "O3": -1.27, "O9": -1.27}, "homo_lumo_gap_eV": {"r²SCAN+rVV10": 5.84, "HSE06-D3(BJ)": 6.42}, "positions_Å": "Sr1 8.01 10.87 7.14; F2 6.14 11.53 6.47; O3 8.85 8.57 7.32; C4 8.92 8.69 8.57; C5 9.54 7.51 9.36; F6 9.27 6.33 8.78; F7 9.10 7.46 10.62; F8 10.88 7.66 9.39; O9 8.57 9.70 9.23"}, {"state": "SrF₂", "formula": "SrF₂", "bonded_neighbours_Å": {"Sr1": "F3 2.11, F2 2.11"}, "bader_charges_e": {"Sr1": 1.68, "F3": -0.84}}]}, "run_times": ["r²SCAN+rVV10 relaxation in our DFT code, with the learned potential PET-MAD choosing the steps, 11 runs (78 to 87 atoms): 25 to 329 s each on 16 vCPUs (AMD EPYC, Intel Xeon).", "r²SCAN+rVV10 single point in our DFT code, with a search for lower electronic states, 11 runs (78 to 87 atoms): 33 to 104 s each on 16 vCPUs (AMD EPYC, Intel Xeon).", "search for low forms with the learned potential PET-MAD and D3(BJ), 5 runs (78 to 87 atoms): 1,191 to 2,594 s each on 16 vCPUs (AMD EPYC, Intel Xeon).", "search for low forms with the learned potential PET-MAD and D3(BJ) (81 atoms): 1,567 s on 32 vCPUs (AMD EPYC).", "rev-vdW-DF2 single point in our DFT code, with a search for lower electronic states, 4 runs (78 to 87 atoms): 29 to 85 s each on 16 vCPUs (AMD EPYC, Intel Xeon).", "RPBE single point in our DFT code, with a search for lower electronic states, 4 runs (78 to 87 atoms): 20 to 60 s each on 16 vCPUs (AMD EPYC, Intel Xeon Platinum 8488C).", "HSE06-D3(BJ) single point in our DFT code, with a search for lower electronic states, 3 runs (78 to 81 atoms): 13 to 14 s each on one H200.", "ωB97M-V single point in our DFT code, with a search for lower electronic states, 2 runs (78 to 81 atoms): 20 to 23 s each on one H200.", "HSE06-D3(BJ) single point in our DFT code, with a search for lower electronic states (87 atoms): 14 s on one H100.", "ωB97M-V single point in our DFT code, with a search for lower electronic states, 2 runs (78 to 87 atoms): 22 to 30 s each on one H100.", "search for a molecule's low forms with the learned potential OrbMol-v2, 4 runs (2 to 9 atoms): 8 to 22 s each on 8 vCPUs (AMD EPYC).", "r²SCAN+rVV10 relaxation of a molecule in our DFT code, with the learned potential OrbMol-v2 choosing the steps, 4 runs (2 to 9 atoms): 12 to 33 s each on 16 vCPUs (AMD EPYC).", "r²SCAN+rVV10 single point of a molecule in our DFT code, with a search for lower electronic states, 3 runs (2 to 8 atoms): 29 to 38 s each on 8 vCPUs (AMD EPYC).", "rev-vdW-DF2 single point of a molecule in our DFT code, with a search for lower electronic states, 3 runs (2 to 8 atoms): 18 to 27 s each on 8 vCPUs (AMD EPYC).", "RPBE single point of a molecule in our DFT code, with a search for lower electronic states, 3 runs (2 to 8 atoms): 9 to 14 s each on 8 vCPUs (AMD EPYC).", "HSE06-D3(BJ) single point of a molecule in our DFT code, with a search for lower electronic states (8 atoms): 15 s on one H200.", "ωB97M-V single point of a molecule in our DFT code, with a search for lower electronic states (8 atoms): 19 s on one H200.", "HSE06-D3(BJ) single point of a molecule in our DFT code, with a search for lower electronic states, 2 runs (2 to 3 atoms): 19 to 25 s each on 8 vCPUs (AMD EPYC).", "ωB97M-V single point of a molecule in our DFT code, with a search for lower electronic states, 2 runs (2 to 3 atoms): 66 to 75 s each on 8 vCPUs (AMD EPYC).", "r²SCAN+rVV10 single point of a molecule in our DFT code, with a search for lower electronic states (9 atoms): 53 s on 16 vCPUs (Intel Xeon 6975P-C).", "rev-vdW-DF2 single point of a molecule in our DFT code, with a search for lower electronic states (9 atoms): 25 s on 16 vCPUs (AMD EPYC).", "RPBE single point of a molecule in our DFT code, with a search for lower electronic states (9 atoms): 17 s on 16 vCPUs (AMD EPYC).", "HSE06-D3(BJ) single point of a molecule in our DFT code, with a search for lower electronic states (9 atoms): 11 s on one H100.", "ωB97M-V single point of a molecule in our DFT code, with a search for lower electronic states (9 atoms): 17 s on one H100.", "r²SCAN+rVV10 single point of the bulk crystal in our DFT code, with a search for lower electronic states (3 atoms): 4 s on 16 vCPUs (AMD EPYC).", "rev-vdW-DF2 single point of the bulk crystal in our DFT code, with a search for lower electronic states (3 atoms): 4 s on 16 vCPUs (AMD EPYC).", "RPBE single point of the bulk crystal in our DFT code, with a search for lower electronic states (3 atoms): 3 s on 16 vCPUs (AMD EPYC).", "HSE06-D3(BJ) single point of the bulk crystal in our DFT code, with a search for lower electronic states (3 atoms): 30 s on 16 vCPUs (AMD EPYC).", "ωB97M-V single point of the bulk crystal in our DFT code, with a search for lower electronic states (3 atoms): 18 s on one H200."]}